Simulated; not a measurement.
{"formula": "Ba3Au4Bi4", "space_group": "Immm", "property": "orbital make-up of the electronic states", "method": {"name": "r²SCAN+rVV10, with Löwdin's projections of the states", "program": "our DFT code", "known_error": "In our tests on 61 crystals, our DFT code and VASP agreed within 0.05 eV on a centre and 1 point on a share nine times in ten, but another choice of orbitals often changes a share by 10 to 60% of itself, and typically moves a centre by 0.1 eV, or by 0.3 for an early metal's d and 0.7 for a metal's p."}, "notes": ["Our DFT code projects the states on free atoms' orbitals, made orthogonal by Löwdin's method, and our own script averages over energy, so counts and shares are approximate.", "A shell's centre is the mean energy of the middle 80% of its filled states, over all its element's atoms, and its marks are the means around their 10% and 90% points. Its count includes its share of the bonds, so a formally empty shell has one too.", "Energies are from the Fermi level, and states are counted down to −12 eV, or −17 for Ba 5p, Bi 6s and Bi 6p. A shell may have gaps between its marks, so its centre is a mean and needn't be a level. Weight in a distant band can pull a mark far out, and the centre too.", "Densities of states are of both spins, and are converged to about 5%, except beside narrow peaks and in dips. Those at the Fermi level are averaged over about 0.1 eV, so beside a steep edge they take in its tail.", "The rest of the states lies in shells that aren't named, such as most elements' outer s, or in no orbital, as between the atoms. Most metals' empty p shells aren't projected on, so their neighbours' counts and shares take in part of that weight.", "The empty d shell of Ba is projected on for the shares, and not for the counts.", "The d shell of Ba is wide enough to take in part of the neighbours' states, so its weight at the Fermi level can be too high.", "These states are calculated without spin–orbit coupling, which would split Au 5d, Ba 5p and Bi 6p."], "values": {"filled_shells": {"Ba 5p": {"electrons_per_atom": 6.0, "centre_eV": -14.27, "lower_mark_eV": -14.5, "upper_mark_eV": -13.9}, "Au 5d": {"electrons_per_atom": 9.8, "centre_eV": -4.79, "lower_mark_eV": -5.6, "upper_mark_eV": -3.6}, "Bi 6s": {"electrons_per_atom": 1.8, "centre_eV": -11.39, "lower_mark_eV": -12.3, "upper_mark_eV": -6.4}, "Bi 6p": {"electrons_per_atom": 4.0, "centre_eV": -2.97, "lower_mark_eV": -5.9, "upper_mark_eV": -0.9}}, "states_at_the_fermi_level_per_eV_per_atom": 0.22, "mean_states_per_eV_per_atom_in_ranges_from_the_fermi_level": {"−1.5 to 0 eV": 0.38, "−0.3 to 0 eV": 0.2, "0 to 0.3 eV": 0.35, "0 to 1.5 eV": 0.47}, "shares_at_the_fermi_level_percent": {"Bi 6p": 36, "Ba 5d": 34, "Au 5d": 8, "Bi 6s": 2, "the rest": 20}, "states_at_the_fermi_level_per_eV_per_atom_of_its_element": {"Ba 5d": 0.28, "Au 5d": 0.046, "Bi 6s": 0.013, "Bi 6p": 0.22}}, "structure": {"cell": {"a": 4.879, "b": 4.978, "c": 28.219}, "sites": [["Ba", "2a", 0, 0, 0], ["Ba", "4j", 0.5, 0, 0.345], ["Au", "4i", 0, 0, 0.2527], ["Au", "4j", 0.5, 0, 0.0982], ["Bi", "4i", 0, 0, 0.4456], ["Bi", "4j", 0.5, 0, 0.1966]], "relaxed_in": "r²SCAN+rVV10", "starting_structure": "a calculated one from the Alexandria database"}, "ground_state": {"method": "r²SCAN+rVV10", "program": "our DFT code", "energy_above_hull_meV_per_atom": 73, "magnetic_order": "none"}, "notes_on_the_results": {"notes": ["Within 1.5 eV of the Fermi level the density of states, per eV and atom and averaged over about 0.1 eV, is highest (0.76) at the lower end of that range. Within 1.5 eV of the Fermi level it is lowest (0.18) at −0.30 eV.", "The remaining notes are on the crystal's structure and ground state.", "Spin–orbit coupling takes the ground state's density of states at the Fermi level from 0.22 to 0.28 per eV per atom."]}, "run_times": {"this_property": ["Our DFT code, r²SCAN+rVV10 single point with density of states, 2 runs (11 atoms, 8×8×8 k-mesh, 14×14×14 k-mesh for the density of states): 87 to 95 s each on 16 vCPUs (AMD EPYC).", "Of these, the runs added for the analysis of the shells (methods run: r²SCAN+rVV10) used 23 vCPU-minutes.", "Of these, the runs added for the analysis of the Fermi level (methods run: r²SCAN+rVV10) used 25 vCPU-minutes.", "A calculation may also rest on runs that weren't added for it."]}}